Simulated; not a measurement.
{"formula": "BiMn2O5", "space_group": "Pbam", "property": "the electronic and static permittivities, Born charges and optical vibrations at Γ", "method": {"name": "the dielectric response, starting from the crystal as relaxed in revPBE+D3", "program": "our DFT code", "run_in": "revPBE+D3", "as_run": ["Our DFT code calculated the response to a field and the vibrations at Γ by perturbation theory in revPBE+D3, for the relaxed crystal, in its magnetic order and averaged over that order's domains."], "by_quantity": ["birefringence: revPBE+D3, of the electrons alone, at long wavelengths; in size", "refractive index: revPBE+D3, of the electrons alone, at long wavelengths"], "in_general": "Perturbation theory gives the electronic permittivity and, except in most magnets, the Born charges. Where it can't take the ground state's functional, another stands in. Harmonic vibrations give the ions' part. Against measurements, r²SCAN's electronic permittivity was typically 5% off (HSE06's 2%), at worst 31% high or 66% low, and the top frequency 3%. Across 120 crystals, r²SCAN's static permittivity was typically 4% off below 20, and 21% above. Our DFT code gives the electrons' response and force constants. A repeat uses VASP. Our own scripts take slopes where runs give only forces or Berry phases, impose symmetry and sum rules, find the modes, and apply Gonze and Lee's formulas."}, "notes": ["Our DFT code calculated the response to a field and the vibrations at Γ by perturbation theory in revPBE+D3, for the relaxed crystal, in its magnetic order and averaged over that order's domains."], "caution": "Some of these results are doubtful; see the notes after them.", "values": {"electronic_permittivity": 9.76, "static_permittivity": 29.3, "refractive_index": 3.124, "birefringence": 0.189, "lowest_optical_vibration_at_Γ_in_cm⁻¹": 71, "highest_vibration_at_Γ_without_the_longitudinal_shift_in_cm⁻¹": 636, "highest_vibration_at_Γ_with_the_longitudinal_shift_in_cm⁻¹": 641}, "structure": {"cell": {"a": 7.506, "b": 8.605, "c": 5.748}, "sites": [["Bi", "4g", 0.1522, 0.3312, 0], ["Mn", "4e", 0, 0, 0.2603], ["Mn", "4h", 0.0965, 0.6478, 0.5], ["O", "4f", 0, 0.5, 0.2845], ["O", "4g", 0.1564, 0.0541, 0], ["O", "4h", 0.1485, 0.0715, 0.5], ["O", "8i", 0.1095, 0.7977, 0.2544]], "relaxed_in": "revPBE+D3", "starting_structure": "a measured one from the Crystallography Open Database"}, "notes_on_the_results": {"notes": ["Electronic permittivity ε∞, with the ions held: 9.08 along a, 10.26 along b and 9.94 along c, with a mean of 9.76. Well below the gap and above the vibrations, the mean gives a refractive index of 3.124, and the birefringence is 0.189. In revPBE+D3, whose gaps are usually too narrow, the least direct gap is only 0.94 eV, and spin–orbit coupling is left out, so the index and the figures that follow from it may be far off.", "Born charges in e, as means over directions, with their range over an element's sites: Bi +5.13, Mn +3.36 to +4.50, O −2.82 to −2.11.", "Static permittivity, with the ions free and the cell held: 28.2 along a, 33.4 along b and 26.3 along c, with a mean of 29.3. Of the 19.6 that the ions add to the mean, 3.04 comes from the vibration at 106 cm⁻¹ (kinetic energy 47% Bi, 33% Mn and 20% O), 2.49 from that at 389 cm⁻¹ (71% O and 29% Mn) and 2.25 from that at 81 cm⁻¹ (75% Bi and 17% Mn). The lowest vibration that adds 0.1 or more is at 71 cm⁻¹ (70% Bi, 16% Mn and 15% O), and adds 0.96. The polar vibrations' mean frequency, weighted by what each adds and taken over inverse squares, is 133 cm⁻¹.", "Optical vibrations at Γ, without the longitudinal shift, run from 71 to 636 cm⁻¹, and number 93. The lowest one's kinetic energy is 70% Bi, 16% Mn and 15% O, and the highest one's 83% O and 17% Mn. With the field that a long polar wave brings, the highest frequency in any direction is 641 cm⁻¹, and that vibration's kinetic energy is 74% O and 25% Mn."], "on_the_method": {"caveats": ["In revPBE+D3, whose gaps are usually too narrow, the least direct gap is only 0.94 eV, and spin–orbit coupling is left out, so the index and the figures that follow from it may be far off.", "D3's coefficients change steeply with this crystal's size, which may have given it a false cell, energy, modulus or magnetic order."]}}, "run_times": {"this_calculation": ["Our DFT code, revPBE+D3 DFPT Γ-point phonons, permittivity and Born charges with their ground state (64 atoms, 36 k-points, 4×4×4 k-mesh for the field's response in a reduced basis, spin-polarised): 5.3 h on 32 vCPUs (AMD EPYC)."]}}